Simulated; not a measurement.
{"formula": "Rb2TlCdBr6", "space_group": "P2_1/c", "property": "relaxed structure and formation energy", "method": {"name": "r²SCAN+rVV10", "program": "our DFT code"}, "notes": ["A learned potential took the relaxation's first steps, and DFT finished it. No distortion of lower symmetry was looked for, except any that an order of spins or orbitals brings, so the crystal may be unstable against one.", "The values with spin–orbit coupling rest on a further run, with no atom moved. All the others leave it out. In our tests on six compounds, our DFT code and VASP differed by 0.01 eV per atom on average in the coupling's effect on the formation energy.", "The hull is built from a list of measured and predicted phases of these elements, in the same method. Most of those were relaxed by a learned potential and then loosely by DFT, which in a few left the potential's cell as it was.", "Without spin–orbit coupling, which lowers free atoms of Tl, Pb, Bi and Po, the cohesive energy is too high.", "The states at the Fermi level are averaged over about 0.1 eV.", "A label such as Br1 counts that element's sites, in the structure's order.", "The formation energy is relative to bcc Rb, hcp Tl, hcp Cd and solid Br₂.", "Our list of phases has no other structure of this formula, so none was compared."], "caution": "Some of these results are doubtful; see the notes after them.", "values": {"formation_energy_eV_per_atom": -1.313, "energy_above_hull_meV_per_atom": 49, "cohesive_energy_eV_per_atom": 2.74, "band_gap_eV": 0.0, "states_at_fermi_level_per_eV_per_atom": 0.26, "unenhanced_sommerfeld_coefficient_mJ_per_K2_per_mol_of_atoms": 0.62, "density_g_per_cm3": 4.76, "volume_Å3_per_atom": 33.76, "magnetic_order": "none", "formation_energy_with_spin_orbit_eV_per_atom": -1.299, "band_gap_with_spin_orbit_eV": 0.0, "states_at_fermi_level_with_spin_orbit_per_eV_per_atom": 0.26, "dimensions_of_bonding": 3, "is_polar": false, "nearest_neighbours_Å": {"Cd–Br": 2.75, "Tl–Br": 2.92, "Rb–Br": 3.45}, "neighbours": {"Rb": "9 Br (8 at 3.45 to 3.76 and 1 at 4.23 Å) [1 more Br at 4.65 Å]", "Tl": "6 Br (2 at 2.92, 2 at 2.93 and 2 at 2.95 Å) [TlBr₆ octahedron]", "Cd": "6 Br (4 at 2.75 and 2 at 2.77 Å) [CdBr₆ octahedron]", "Br1": "1 Cd at 2.75 Å, 1 Tl at 2.92 Å (Cd–Br–Tl 157°) and 3 Rb (1 at 3.47, 1 at 3.48 and 1 at 4.23 Å)", "Br2": "1 Cd at 2.75 Å, 1 Tl at 2.95 Å (Cd–Br–Tl 151°) and 3 Rb (1 at 3.45, 1 at 3.67 and 1 at 3.76 Å)", "Br3": "1 Cd at 2.77 Å, 1 Tl at 2.93 Å (Cd–Br–Tl 151°) and 3 Rb (1 at 3.48, 1 at 3.68 and 1 at 3.73 Å)"}, "lowest_mixture_of_other_formulas": [{"formula": "Rb3TlBr6", "space_group": "Pnma", "share_of_atoms": 0.5, "formation_energy_eV_per_atom": -1.476, "structure_is_by_analogy": true}, {"formula": "RbCdBr3", "space_group": "Pnma", "share_of_atoms": 0.25, "formation_energy_eV_per_atom": -1.463, "structure_is_from": "the Materials Project"}, {"formula": "TlCdBr3", "space_group": "Pnma", "share_of_atoms": 0.25, "formation_energy_eV_per_atom": -1.033, "structure_is_from": "the Materials Project"}], "energy_above_that_mixture_meV_per_atom": 49}, "structure": {"cell": {"a": 7.622, "b": 7.979, "c": 13.458, "beta": 124.42}, "sites": [["Rb", "4e", 0.2744, 0.0715, 0.7511], ["Tl", "2a", 0, 0, 0], ["Cd", "2d", 0.5, 0, 0.5], ["Br", "4e", 0.1846, 0.0036, 0.2578], ["Br", "4e", 0.2411, 0.6908, 0.0369], ["Br", "4e", 0.3484, 0.2082, 0.0373]], "relaxed_in": "r²SCAN+rVV10", "before_relaxation": {"source": "a calculated one from the Alexandria database", "space_group": "P2_1/c", "cell": {"a": 7.893, "b": 8.123, "c": 13.775, "beta": 124.85}, "sites": [["Rb", "4e", 0.2689, 0.062, 0.751], ["Tl", "2a", 0, 0, 0], ["Cd", "2d", 0.5, 0, 0.5], ["Br", "4e", 0.1821, 0.0105, 0.2587], ["Br", "4e", 0.2522, 0.6978, 0.0384], ["Br", "4e", 0.3422, 0.2155, 0.0399]]}}, "notes_on_the_results": {"notes": ["Through its 6 Br, Tl shares corners with 6 Cd. Through its 6 Br, Cd shares corners with 6 Tl. That count leaves out Rb.", "No lower state came from starting with parallel or opposed spins.", "It has no gap, as the valence and conduction bands overlap, by at least 0.61 eV.", "With spin–orbit coupling it has no gap, as the valence and conduction bands overlap by at least 0.60 eV. Without it there is none, as they overlap by at least 0.61 eV. The two overlaps come from different k-points, so a change in them needn't all be the coupling's.", "In our runs, under 1% of the halogen-rich crystals that began from a measured structure were metals without moments. So the real crystal may distort, split its valences or take moments, and have a gap, though HSE06 seldom opened one in such a metal's own structure."], "on_the_method": {"known_error": "On compounds with a large volume per atom in our tests, it missed measured formation enthalpies by 0.06 eV per atom and volumes by 1.7% on average. Its competing phases and elements may have used any of our builds. Put on one zero, their energies agreed within 0.13 meV per atom in nine of ten, but about one magnetic run in fifty ended in another state."}}, "run_times": {"relaxation_and_ground_state": ["The learned potential PET-MAD, first guess at the structure, which DFT may not use (20 atoms): 10 s on 4 vCPUs (AMD EPYC).", "Our DFT code, r²SCAN+rVV10 single point, 12 runs: from 9 s (20 atoms, 36 k-points, light settings) to 58 s (40 atoms, 16 k-points, spin-polarised, light settings) on 16 vCPUs (Intel Xeon), summing to 3.8 min.", "Our DFT code, r²SCAN+rVV10 relaxation (20 atoms, 60 k-points, 5 steps): 24 s on 16 vCPUs (Intel Xeon).", "Our DFT code, r²SCAN+rVV10 single point with band energies, 3 runs (20 atoms, 72 k-points): from 10 s (bands at 10 k-points) to 41 s (bands at 120 k-points) on 16 vCPUs (Intel Xeon), summing to 84 s.", "Our DFT code, r²SCAN+rVV10 single point with density of states (20 atoms, 36 k-points, 288-point k-mesh for the density of states): 35 s on 16 vCPUs (Intel Xeon).", "Our DFT code, r²SCAN+rVV10+SOC single point with density of states (20 atoms, 36 k-points, 288-point k-mesh for the density of states): 94 s on 16 vCPUs (Intel Xeon).", "Our DFT code, r²SCAN+rVV10+SOC single point with band energies (20 atoms, 36 k-points, bands at 14 k-points): 38 s on 16 vCPUs (Intel Xeon).", "Together these used 2.2 vCPU-hours."]}}